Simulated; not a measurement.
{"formula": "V2FeNi", "space_group": "P4/mmm", "property": "optical response and colour of a metal", "method": {"name": "r²SCAN", "program": "dft", "known_error": "In our tests on 21 metals, its reflectance near 633 nm missed the measured one by 4 percentage points in the median, but by 19 to 28 in copper, TiN and AuAl₂, and in an earlier test by 38 in VN."}, "notes": ["The spectrum is that of independent particles, without local fields or spin–orbit coupling. The free electrons' damping isn't calculated, but taken as 0.1 eV. The transitions between bands are smeared by 0.1 eV, and their lifetimes, which would smooth peaks and dips, are left out.", "A reflectance is a flat surface's at normal incidence, and the colour is that of its mirror reflection in daylight. They and ε are means over polarisations. The film is free-standing and has that mean ε, and the sunlight is AM1.5G. The sphere is far smaller than the wavelength, and a value for a range is a mean over photon energy. The dip is the lowest clear local minimum from 390 to 750 nm, and its place is only rough.", "These are the figures of the magnetic order that is given, and can change much with that order. The plasma energy and colour can be far off if the moments are false.", "The lowest plasmon is taken as the first energy at which ε₁ rises through zero with an ε₂ under 2, or under 5 if that zero is sharp. The strongest peak of energy loss can lie far higher. Over 8 eV ε₁ often grazes zero, so the plasmon can be many eV wide, and another zero could have counted. Its energy hasn't been tested against measurement.", "The remaining notes are on the crystal's structure and ground state.", "r²SCAN puts the magnetic metals Cr, Fe and Co too low in energy beside many of their compounds, so one that has been made can seem unstable, most of all where that element is among its competing phases.", "r²SCAN can give a metal moments that are too large, or that the real one lacks, and can choose the wrong order."], "caution": "The crystal's structure or ground state is in some doubt; see the notes after the results.", "values": {"unscreened_plasma_energy_of_free_electrons_eV": 5.05, "least_unscreened_plasma_energy_over_polarisations_eV": 4.79, "polarisation_of_plasmon_and_onset": "none, as they are those of the mean ε", "lowest_plasmon_eV": 15.44, "interband_onset_eV": null, "reflectance_percent": {"450 nm": 52, "550 nm": 53, "633 nm": 55, "650 nm": 55}, "permittivity_at_633_nm": {"ε1": 1.8, "ε2": 24}, "dip_in_reflectance": {"wavelength_nm": 390, "reflectance_percent": 50}, "interband_ε2": {"0.5 eV": 62, "0.75 eV": 36, "1 eV": 35, "1.25 eV": 25, "1.5 eV": 24, "2 eV": 23, "3 eV": 19, "5 eV": 10}, "colour_CIELAB": {"L*": 78, "a*": 1, "b*": 2, "C*": 2}, "sunlight_absorbed_by_an_opaque_piece_percent": 40, "daylight_through_a_10_nm_film_percent": 20, "width_of_hyperbolic_range_eV": 0.0, "absorption_of_a_small_sphere_in_water_um2_per_um3": {"400 to 700 nm": 12, "700 to 1350 nm": 5.3}, "mean_interband_ε2_from_800_to_2500_nm": 33}, "structure": {"cell": {"a": 2.963, "c": 5.676}, "sites": [["V", "2g", 0, 0, 0.2492], ["Fe", "1c", 0.5, 0.5, 0], ["Ni", "1d", 0.5, 0.5, 0.5]], "relaxed_in": "r²SCAN", "starting_structure": "a calculated one from the Alexandria database"}, "ground_state": {"method": "r²SCAN", "program": "dft", "energy_above_hull_meV_per_atom": 131, "magnetic_order": "ferrimagnetic"}, "notes_on_the_results": {"notes": ["The free electrons' plasma energy is 5.05 eV (5.2 across c and 4.8 along c). The mean ε₁ first rises through zero at 1.56 eV, but with an ε₂ of 24 that is too damped to count as a plasmon. The lowest zero that is sharp, or has little loss, is the plasmon at 15.44 eV.", "Up to 8 eV, the mean ε₂ of the transitions between bands has a local peak of 5.1 at 7.1 eV. It is already over 1 at 0.3 eV, the lowest energy that is looked at, so no onset is given. A clear window, in which it stays under 1 just above the plasmon, is looked for only where the plasmon lies under 5 eV.", "At 633 nm, depending on the polarisation, it reflects 55% across c and 57% along c, a contrast of 2 points.", "The absorption of a small sphere of it in water has no strong, clear peak between 0.5 and 5 eV, but rises to 45 μm² per μm³ by 5 eV. The sphere's plasmon needs ε₁ near −3.5 and a small ε₂.", "From 3.39 eV to 3.59 eV, ε₁ is negative for one polarisation and positive for another, and that is the widest of several such stretches. But to count as hyperbolic it has to be larger in size than ε₂ in both, and no such range is 0.05 eV wide. Within that stretch it comes nearest at 3.44 eV, where ε is 1.2 + 19i across c and −1.6 + 25i along c.", "The remaining notes are on the crystal's structure and ground state.", "The crystal's relaxation moved far from the starting structure."]}, "run_times": {"this_property": ["r²SCAN single point with independent-particle optics (4 atoms, 4,096 k-points, 70 bands, k·p interpolation between the k-points, spin-polarised): 2.8 min on 4 vCPUs (Intel Xeon)."]}}